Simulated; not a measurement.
{"formula": "ScGa2", "space_group": "Imma", "property": "electric field gradients and quadrupole couplings", "method": {"name": "r²SCAN", "program": "dft", "known_error": "In our tests on 74 crystals, 83 quadrupole couplings of various elements lay typically 10% from the measured ones, and within 25% four times in five, though small ones can be far off."}, "notes": ["The gradients are for atoms at rest. Vzz is the tensor's principal value of largest size. A coupling is the size of eQVzz/h, for the isotope's tabulated quadrupole moment Q (Stone, IAEA, INDC(NDS)-0833, 2021)."], "caution": "Some of these results are doubtful; see the notes after them.", "structure": {"cell": {"a": 4.072, "b": 6.608, "c": 7.895}, "sites": [["Sc", "4e", 0, 0.25, 0.0624], ["Ga", "8h", 0, 0.0473, 0.6581]], "relaxed_in": "r²SCAN", "starting_structure": "a measured one from the Crystallography Open Database"}, "values": {"sites": {"Sc": {"Vzz_1e21_V_per_m2": -0.91, "asymmetry": 0.06, "isotope": "45Sc", "quadrupole_coupling_size_MHz": 4.82, "highest_NQR_line_MHz": 1.03}, "Ga": {"Vzz_1e21_V_per_m2": 4.57, "asymmetry": 0.03, "Vzz_axis": "at 63° to its shortest bond (to Ga)", "isotope": "69Ga", "quadrupole_coupling_size_MHz": 18.9, "highest_NQR_line_MHz": 9.45}}}, "ground_state": {"method": "r²SCAN", "program": "dft", "energy_above_hull_meV_per_atom": 0, "magnetic_order": "none"}, "notes_on_the_results": {"notes": ["By Löwdin's projections, Ga's p orbital along the axis of Vzz holds 0.73 electrons, and the two across it 0.83 each on average. These counts move charge from anions to cations, so they compare only between sites with like neighbours, and to about 0.03 electron. So small an imbalance says little about the gradient.", "At Sc, a coarser mesh of k-points may change the gradient by up to a quarter, or by 0.04 × 10²¹ V/m² where it is small.", "The remaining notes are on the crystal's structure and ground state.", "Learned potentials relaxed some other structures of this formula and put them higher, and DFT didn't calculate them, so one may still be lower."]}, "run_times": {"this_property": ["r²SCAN single point with electric field gradients (6 atoms, 4,800 k-points): 19 s on 16 vCPUs (AMD EPYC).", "r²SCAN single point with electric field gradients (6 atoms, 1,728 k-points): 29 s on 4 vCPUs (Intel Xeon).", "r²SCAN single point (6 atoms, 864 k-points): 12 s on 4 vCPUs (AMD EPYC).", "Together these used 7.8 vCPU-minutes."]}}